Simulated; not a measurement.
{"formula": "SrPt3As", "space_group": "P4mm", "property": "plasma frequency and Fermi velocity", "method": {"name": "r²SCAN", "program": "The DFT code and BoltzTraP2 26.3.1", "known_error": "In our tests on 28 metals, its plasma frequencies missed the measured ones by 13% in the median and were mostly too high, most of all in the magnets Fe and FeSn, at 1.7 and 2.6 times the measured."}, "notes": ["BoltzTraP2 interpolated the bands from 205 irreducible k-points. The sums over the Fermi surface are at 300 K, without spin–orbit coupling. The plasma frequency is Drude's, unscreened. All electrons are taken to have one mean free path λ, which isn't calculated. Correlations that make electrons heavier are left out."], "values": {"plasma_frequency_eV": 4.69, "rms_fermi_velocity_1e5_m_per_s": 5.03, "resistivity_times_mean_free_path_1e-16_ohm_m2": 13.1, "lowest_plasma_frequency_eV": 4.17, "highest_plasma_frequency_eV": 5.59, "resistivity_times_mean_free_path_along_best_axis_1e-16_ohm_m2": 10.3, "resistivity_times_mean_free_path_along_worst_axis_1e-16_ohm_m2": 15.2}, "structure": {"cell": {"a": 4.166, "c": 5.575}, "sites": [["Sr", "1a", 0, 0, 0], ["Pt", "1b", 0.5, 0.5, 0.1529], ["Pt", "2c", 0.5, 0, 0.4884], ["As", "1b", 0.5, 0.5, 0.7289]], "relaxed_in": "r²SCAN", "starting_structure": "a calculated one, made by putting other elements into a structure from the Materials Project or the Crystallography Open Database and relaxing it with the learned potential PET-OMat"}, "ground_state": {"method": "r²SCAN", "program": "dft", "energy_above_hull_meV_per_atom": 27, "magnetic_order": "none"}, "notes_on_the_results": {"notes": ["The plasma frequency is 4.17 eV in the ab plane and 5.59 along c, with a root mean square of 4.69. On their own k-mesh, these sums have 0.64 states per eV and atom at the Fermi level.", "The resistivity times λ is 15.2 × 10⁻¹⁶ Ω m² in the ab plane and 10.3 along c, with a harmonic mean of 13.1."]}, "run_times": {"this_property": ["r²SCAN single point with band energies, 3 runs (5 atoms, 490 k-points): from 17 s (bands at 84 k-points) to 37 s (bands at 320 k-points) on 4 vCPUs (AMD EPYC), summing to 75 s.", "BoltzTraP2, band interpolation and Boltzmann transport, 2 runs (5 atoms, 4 bands): 6 s (84 irreducible k-points) and 6 s (205 irreducible k-points) on 4 vCPUs (AMD EPYC).", "Together these used 5.8 vCPU-minutes."]}}